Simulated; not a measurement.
{"formula": "C6H6Cl2N2Pt", "space_group": "P2_1/c", "property": "orbital make-up of the electronic states", "method": {"name": "r²SCAN+rVV10, with Löwdin's projections of the states", "program": "our DFT code", "known_error": "In our tests on 61 crystals, our DFT code and VASP agreed within 0.05 eV on a centre and 1 point on a share nine times in ten, but another choice of orbitals often changes a share by 10 to 60% of itself, and typically moves a centre by 0.1 eV, or by 0.3 for an early metal's d and 0.7 for a metal's p."}, "notes": ["Our DFT code projects the states on free atoms' orbitals, made orthogonal by Löwdin's method, and our own script averages over energy, so counts and shares are approximate.", "A shell's centre is the mean energy of the middle 80% of its filled states, over all its element's atoms, and its marks are the means around their 10% and 90% points. Its count includes its share of the bonds, so a formally empty shell has one too.", "Energies are from the valence-band top, and states are counted down to −12 eV. A shell may have gaps between its marks, so its centre is a mean and needn't be a level. Weight in a distant band can pull a mark far out, and the centre too.", "The shares of the highest filled and the lowest empty state are means over any states that are degenerate with them. Those within 0.3 eV can differ, since a flatter band nearby can outweigh that state.", "The rest of the states lies in shells that aren't named, such as most elements' outer s, or in no orbital, as between the atoms. Most metals' empty p shells aren't projected on, so their neighbours' counts and shares take in part of that weight.", "These states are calculated without spin–orbit coupling, which would split Pt 5d.", "The remaining notes are on the crystal's structure and ground state.", "In a crystal of molecules, the gap in r²SCAN+rVV10 was typically 35 to 45% narrower than by G₀W₀ in our tests.", "With spin–orbit coupling a gap in r²SCAN+rVV10 is usually too narrow, so it needn't be nearer the real one than the gap without."], "caution": "Some of these results are doubtful; see the notes after them.", "values": {"filled_shells": {"Pt 5d": {"electrons_per_atom": 8.4, "centre_eV": -1.76, "lower_mark_eV": -5.4, "upper_mark_eV": -0.2}, "C 2p": {"electrons_per_atom": 2.7, "centre_eV": -5.41, "lower_mark_eV": -9.7, "upper_mark_eV": -1.8}, "N 2p": {"electrons_per_atom": 3.6, "centre_eV": -5.85, "lower_mark_eV": -9.9, "upper_mark_eV": -2.3}, "H 1s": {"electrons_per_atom": 0.6, "centre_eV": -6.49, "lower_mark_eV": -10.2, "upper_mark_eV": -3.8}, "Cl 3p": {"electrons_per_atom": 5.5, "centre_eV": -2.07, "lower_mark_eV": -3.8, "upper_mark_eV": -0.3}}, "shares_within_0.3_eV_of_the_valence_band_top_percent": {"Pt 5d": 49, "Cl 3p": 39, "C 2p": 7, "N 2p": 3, "the rest": 1}, "shares_within_0.3_eV_of_the_conduction_band_bottom_percent": {"C 2p": 53, "N 2p": 33, "Pt 5d": 7, "Cl 3p": 2, "the rest": 4}, "shares_of_the_highest_filled_state_percent": {"Pt 5d": 47, "Cl 3p": 38, "C 2p": 9, "N 2p": 5, "the rest": 1}, "shares_of_the_lowest_empty_state_percent": {"C 2p": 50, "N 2p": 34, "Pt 5d": 8, "Cl 3p": 3, "the rest": 5}}, "structure": {"cell": {"a": 7.375, "b": 10.963, "c": 11.653, "beta": 121.73}, "sites": [["Pt", "4e", 0.1512, 0.0162, 0.3782], ["C", "4e", 0.0873, 0.2208, 0.4968], ["C", "4e", 0.229, 0.1465, 0.6116], ["C", "4e", 0.3112, 0.179, 0.745], ["C", "4e", 0.4106, 0.5385, 0.1753], ["C", "4e", 0.4506, 0.0999, 0.8465], ["C", "4e", 0.4992, -0.0102, 0.8106], ["N", "4e", 0.0362, 0.1767, 0.3808], ["N", "4e", 0.2804, 0.0383, 0.5776], ["H", "4e", 0.0278, 0.1917, 1.0069], ["H", "4e", 0.0643, 0.7272, 0.2039], ["H", "4e", 0.2627, 0.235, 0.2666], ["H", "4e", 0.3923, 0.0742, 0.1134], ["H", "4e", 0.4429, 0.6232, 0.1418], ["H", "4e", 0.479, 0.6241, 0.5483], ["Cl", "4e", 0.0103, 0.5141, 0.3521], ["Cl", "4e", 0.2928, 0.6757, 0.8927]], "relaxed_in": "r²SCAN+rVV10", "starting_structure": "a measured one from the Crystallography Open Database"}, "ground_state": {"method": "r²SCAN+rVV10", "program": "our DFT code", "energy_above_hull_meV_per_atom": 226, "magnetic_order": "none"}, "notes_on_the_results": {"notes": ["What a shell has below the lowest energy that is counted, as in the 2s bands of N, O and F, is left out, so its count can be short. That limit may run through a band here, so the marks and centres of H 1s may depend on it.", "The remaining notes are on the crystal's structure and ground state.", "Its volume ends 5% smaller than in the measured structure from which it began. The calculation leaves out thermal and zero-point expansion.", "The ground state's band edges weren't searched for again with spin–orbit coupling, so its gap with that may be too wide."]}, "run_times": {"this_property": ["Our DFT code, r²SCAN+rVV10 single point with density of states (68 atoms, 36 k-points, 240-point k-mesh for the density of states): 3.1 min on 16 vCPUs (Intel Xeon)."]}}